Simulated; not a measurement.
{"formula": "Sc2PdPt9", "space_group": "P4/mmm", "property": "Bader charges", "method": {"name": "r²SCAN, with Bader's analysis of the density", "program": "our DFT code", "known_error": "In our tests on over 100 crystals, our DFT code's and VASP's mean charges of an element differed by 0.01 e in the median, and by about 0.3 e at most, in perchlorates, where our DFT code's match a calculation with all the electrons."}, "notes": ["Sites are numbered by element in the order of the structure's list, and are given only where an element's atoms differ by 0.05 e or more.", "A Bader charge is not an oxidation state: in a salt it's usually smaller, and in an alloy it also counts how the atoms share the space.", "Our own script averages the atoms' charges, and gives any maximum of the density on a bond between two like atoms of a non-metal or metalloid to those atoms.", "Electrons between the atoms, as in an electride, count as an atom's unless the density has a maximum there.", "The values leave out spin–orbit coupling."], "structure": {"cell": {"a": 3.959, "c": 11.923}, "sites": [["Sc", "2g", 0, 0, 0.3312], ["Pd", "1a", 0, 0, 0], ["Pt", "1c", 0.5, 0.5, 0], ["Pt", "2e", 0, 0.5, 0.5], ["Pt", "2h", 0.5, 0.5, 0.3334], ["Pt", "4i", 0, 0.5, 0.1668]], "relaxed_in": "r²SCAN", "starting_structure": "a calculated one from the Alexandria database"}, "values": {"mean_charges_e": {"Sc": 1.72, "Pd": 0.15, "Pt": -0.4}, "charges_of_unlike_sites_e": {"Pt1": -0.13, "Pt2": -0.54, "Pt3": -0.52, "Pt4": -0.33}, "mean_basin_volumes_Å3": {"Sc": 9.0, "Pd": 13.9, "Pt": 17.2}}, "ground_state": {"method": "r²SCAN", "program": "our DFT code", "energy_above_hull_meV_per_atom": 6, "magnetic_order": "none"}, "run_times": {"this_property": ["Our DFT code, r²SCAN single point with Bader charges (12 atoms, 486 k-points): 41 s on 4 vCPUs (AMD EPYC)."]}}